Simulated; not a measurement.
{"formula": "K4Re2OCl10", "space_group": "I4/mmm", "property": "lattice thermal conductivity", "of": {"temperature_K": 600}, "method": {"name": "the phonons' Boltzmann equation with three-phonon, four-phonon and isotope scattering but none by spins, and wave-like tunnelling between branches, on forces from r²SCAN+rVV10", "program": "The DFT code, phono3py 4.13 and FourPhonon 1.3, with our own scripts for the force constants", "known_error": "In our tests near 300 K, some in PBEsol, crystals that were too anharmonic for this method or had imaginary modes came out at 0.3 to 4 times the measured value."}, "notes": ["The crystal is taken as perfectly ordered, and any mixing of its elements on one kind of site, as in a solid solution, would usually lower the conductivity, and greatly if their masses differ widely.", "An element's sites are numbered in the order in which the structure lists them.", "Wavevectors q are in the reciprocal axes of the conventional cell.", "The values leave out spin–orbit coupling.", "The remaining notes are on the crystal's structure and ground state.", "Without a U, the gap in r²SCAN+rVV10 of a compound with moments on an open d shell can be several times too narrow.", "With spin–orbit coupling a gap in r²SCAN+rVV10 is usually too narrow, so it needn't be nearer the real one than the gap without.", "The magnetic orders were compared without spin–orbit coupling, which is strong on Re, and can change which is lowest.", "r²SCAN+rVV10 can choose the wrong magnetic order, or give one to a crystal that really has none."], "caution": "Some of these results are doubtful; see the notes after them.", "values": {"conductivity_W_per_m_K": null}, "structure": {"cell": {"a": 6.945, "c": 17.648}, "sites": [["K", "4c", 0, 0.5, 0], ["K", "4d", 0, 0.5, 0.25], ["Re", "4e", 0, 0, 0.1063], ["O", "2a", 0, 0, 0], ["Cl", "4e", 0, 0, 0.2422], ["Cl", "16m", 0.2424, 0.2424, 0.112]], "relaxed_in": "r²SCAN+rVV10", "starting_structure": "a calculated one from the Materials Project"}, "ground_state": {"method": "r²SCAN+rVV10", "program": "dft", "energy_above_hull_meV_per_atom": 16, "magnetic_order": "antiferromagnetic"}, "notes_on_the_results": {"notes": ["The conductivity isn't settled, since at 600 K the calculated widths of its phonons are on average 22.5% of their frequencies, counting none as over 100%, and we trust this perturbation theory only up to 8%. Without four-phonon scattering, whose calculated rates are unsure once they are so high, the mean width would be 9.3%. The fitted force constants give no imaginary phonon.", "The solution itself came to 0.33 W/(m K), as a mean over directions. That and the figures below may be far off, and count as no values. In our tests, crystals that were too anharmonic mostly came out at 0.4 to 0.9 times their measured conductivities, but CuI at 4 times. The force constants were fitted to the forces in 34 randomly displaced supercells, with Born charges found by perturbation theory with PBEsol+U, on the crystal as relaxed in that, with a U of 2.5 eV on Re.", "By direction, the solution came to 0.33 W/(m K) in the plane of a and b, and 0.34 along c.", "The forces are those of the antiferromagnetic state that was calculated, at 0 K. Its spins then have less symmetry than the crystal, so the fit averages the force constants over their domains, and misses the harmonic forces by 1.7%. Heat that the spins carry is left out, and so is their scattering of phonons. That scattering would lower the lattice's part, above all where the spins are disordered. In our test at 300 K, MnF₂, MnO and MnTe, and NiO and Fe₂O₃ with a U, came out at 0.7 to 1.4 times their measured conductivities, but Cr₂O₃ at 3.4 times.", "The heat capacity is 1.62 MJ/(m³ K). In displacements as large as classical thermal motion's, the cubic forces are 27% of the harmonic ones. The strongest bonds set that figure, which says little of a loosely held atom. Over all the modes, most of which carry little heat, the phonons' widths are on average 22.5% of their frequencies, and would be 9.3% without four-phonon scattering. Four-phonon collisions make 32% of the scattering of those that carry the heat.", "Half of the heat is carried by phonons below 29 cm⁻¹, and nine tenths below 295, in a spectrum that reaches 875 and whose widest gap runs from 379 to 868. Half is carried by free paths of over 2.7 nm, in modes that hold 0.79% of the heat capacity. Half is carried by phonons that are faster than 1.6 km/s, and half by those that live longer than 1.6 ps. These medians follow whichever modes still carry the heat, so more scattering can raise them.", "By frequency, in steps of 50 cm⁻¹ from zero, the shares of the heat are 71, 8, 4, 4, 0, 4 and 8%. By branch, counted from the lowest at each wavevector, the first 6 carry 23, 23, 22, 2, 2 and 1%, and the other 45 together 27%.", "These are the 8 modes with the largest shares of the heat on this mesh of 486 wavevectors, each with its number of equivalent wavevectors, its frequency, speed and lifetime, and their joint share: branch 3 at q = (1/9, 0, 0), ×4, 17 cm⁻¹, 3.1 km/s, 5.1 ps, 4.8%; branch 3 at q = (0, 0, 1/3), ×2, 21 cm⁻¹, 3.2 km/s, 6.1 ps, 3.8%; branch 3 at q = (1/9, 0, 1/3), ×8, 27 cm⁻¹, 3.0 km/s, 2.2 ps, 3.8%; branch 2 at q = (1/9, 0, 1/3), ×8, 16 cm⁻¹, 1.8 km/s, 5.8 ps, 3.7%; branch 2 at q = (1/9, 0, 0), ×4, 10 cm⁻¹, 1.9 km/s, 8.5 ps, 3.1%; branch 1 at q = (1/9, 0, 0), ×4, 7 cm⁻¹, 1.4 km/s, 14 ps, 2.7%; branch 3 at q = (1/9, 1/9, 0), ×4, 21 cm⁻¹, 2.7 km/s, 4.1 ps, 2.7%; branch 3 at q = (1/9, 1/9, 1/3), ×8, 30 cm⁻¹, 2.7 km/s, 2.1 ps, 2.5%. The modes nearest Γ also stand for the longer waves that the mesh misses, so their shares, and those of the lowest frequencies, depend on the mesh. The four-phonon rates are sampled at random, so the lifetime and share of a mode that is scattered mostly that way can be far off.", "It would be 29% higher without four-phonon scattering, 1% higher with one isotope of each element, and the same by relaxation times, which treat every collision as resisting the flow. Tunnelling between modes gives 58% of it, or 0.19 W/(m K), which is left out of the shares of the heat above. Our own correction for the longest sound waves, which phono3py's mesh samples poorly, gives 6% of the conductivity. In grains of 100 nm, whose walls scatter every phonon, it is 0.32 W/(m K), or 97% as much. That includes 0.19 W/(m K) of tunnelling, which was calculated again with the walls' scattering added to the modes' widths. Of the heat in those grains, tunnelling aside, half is carried below 30 cm⁻¹ and nine tenths below 296, and the lowest three branches carry 66%. Tunnelling isn't calculated again for the mean values without four-phonon scattering and with one isotope of each element, but is held at 0.19 W/(m K).", "By the fitted force constants, the lowest optical mode at Γ is 47 cm⁻¹, with 70% of its kinetic energy on Cl (37% on Cl2 and 33% on Cl1) and 29% on Re; and the lowest mode of the waves that double the cell, at q = (1/2, 0, 1/2), is 27 cm⁻¹, moving the atoms mostly perpendicular to c, with 45% of its kinetic energy on Re and 44% on Cl (32% on Cl2 and 13% on Cl1). Under 40 cm⁻¹ the fit can be off by tens of cm⁻¹, and can hide a weak instability. A mode can be low because its atoms are heavy, so these shares needn't show which atom is held most loosely.", "At 600 K its phonons are strongly damped. Heat then also shifts their frequencies, which is left out, and can change the value by a third or more.", "A separate calculation of its harmonic spectrum, by frozen waves, found no imaginary mode at its own wavevectors.", "The remaining notes are on the crystal's structure and ground state.", "The ground state's band edges weren't searched for again with spin–orbit coupling, so its gap with that may be too wide."]}, "run_times": {"this_property": ["Drawing of randomly displaced supercells: 2 s on 4 vCPUs (AMD EPYC).", "r²SCAN+rVV10 single point, 38 runs (spin-polarised): from 43 s (102 atoms, 4 k-points) to 2.9 min (170 atoms, 6 k-points) on 16 vCPUs, summing to 49 min.", "PBEsol+U single point, 2 runs (34 atoms, spin-polarised): 18 s (3×3×3 k-mesh) and 25 s (60 k-points) on 16 vCPUs (Intel Xeon).", "PBEsol+U relaxation (34 atoms, 3×3×3 k-mesh, spin-polarised, 6 steps): 4 s on one H100 GPU.", "PBEsol+U single point with band energies, 2 runs (34 atoms, 60 k-points, spin-polarised): 4 s (bands at 21 k-points) and 4 s (bands at 40 k-points) on one H100 GPU.", "PBEsol+U DFPT permittivity and Born charges with their ground state (34 atoms, 3×3×3 k-mesh, further k-points of its own for the field's response, spin-polarised): 81 s on 16 vCPUs (AMD EPYC).", "phono3py and FourPhonon, phonon Boltzmann transport with three-phonon scattering and randomly sampled four-phonon processes, after a fit of force constants to given forces (17 atoms, 486 three-phonon q-points): 3.1 min on 16 vCPUs (AMD EPYC).", "Together these used 15 vCPU-hours and 12 s of an H100."]}}